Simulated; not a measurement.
{"formula": "Ca2Y2Zn3", "space_group": "R-3m", "property": "electric field gradients and quadrupole couplings", "method": {"name": "r²SCAN", "program": "dft", "known_error": "In our tests on 74 crystals, 83 quadrupole couplings of various elements lay typically 10% from the measured ones, and within 25% four times in five, though small ones can be far off."}, "notes": ["The gradients are for atoms at rest. Vzz is the tensor's principal value of largest size. A coupling is the size of eQVzz/h, for the isotope's tabulated quadrupole moment Q (Stone, IAEA, INDC(NDS)-0833, 2021). A site's number counts its element's sites in the structure's order."], "caution": "Some of these results are doubtful; see the notes after them.", "structure": {"cell": {"a": 5.008, "c": 25.267}, "sites": [["Ca", "6c", 0, 0, 0.1268], ["Y", "6c", 0, 0, 0.3763], ["Zn", "3a", 0, 0, 0], ["Zn", "6c", 0, 0, 0.2574]], "relaxed_in": "r²SCAN", "starting_structure": "a calculated one from the Alexandria database"}, "values": {"sites": {"Ca": {"Vzz_1e21_V_per_m2": -1.23, "asymmetry": 0.0, "isotope": "43Ca", "quadrupole_coupling_size_MHz": 1.21, "highest_NQR_line_MHz": 0.26}, "Y": {"Vzz_1e21_V_per_m2": 3.44, "asymmetry": 0.0}, "Zn1": {"Vzz_1e21_V_per_m2": 1.16, "asymmetry": 0.0, "Vzz_axis": "along c (towards a neighbouring Ca)", "isotope": "67Zn", "quadrupole_coupling_size_MHz": 3.41, "highest_NQR_line_MHz": 1.02}, "Zn2": {"Vzz_1e21_V_per_m2": -1.79, "asymmetry": 0.0, "Vzz_axis": "along c (along its bonds to Ca and Y)", "isotope": "67Zn", "quadrupole_coupling_size_MHz": 5.29, "highest_NQR_line_MHz": 1.59}}}, "ground_state": {"method": "r²SCAN", "program": "dft", "energy_above_hull_meV_per_atom": 76, "magnetic_order": "none"}, "notes_on_the_results": {"notes": ["At Ca and Y, a coarser mesh of k-points may change the gradient by up to a quarter, or by 0.04 × 10²¹ V/m² where it is small."]}, "run_times": {"this_property": ["r²SCAN single point with electric field gradients, 2 runs (7 atoms): 7 s (1,323 k-points) and 10 s (2,048 k-points) on 16 vCPUs (AMD EPYC)."]}}